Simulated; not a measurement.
{"formula": "BiCuO2", "space_group": "Immm", "property": "spin–orbit splittings at the band edges", "method": {"name": "r²SCAN with spin–orbit coupling", "program": "dft", "known_error": "In our tests on 11 semiconductors with no atom heavier than tellurium, r²SCAN's split-off energies were typically 5% under the measured ones (in Carrier and Wei, arXiv:cond-mat/0403409), while its gaps are usually too narrow, and its spin splittings have had only one test against measurement (Sakano et al., arXiv:1205.3005)."}, "notes": ["The bands, and so the gap, were made self-consistent with spin–orbit coupling, with no atom moved.", "The crystal has an inversion, which with time reversal keeps every level twofold, so no band's spins are split.", "Coordinates of k are in the reciprocal axes of the conventional cell.", "The remaining notes are on the crystal's structure and ground state.", "r²SCAN binds monovalent Cu in oxides too weakly against divalent Cu and the metal, by about 0.1 eV for each Cu atom in our test against measurement. So it makes Cu₂O unstable against CuO and Cu, though the real one is stable.", "r²SCAN puts Cu's and Ag's filled d levels too high, so such a compound's gap is typically 0.8 to 1.5 eV too narrow, and can close."], "caution": "The crystal's structure or ground state is in some doubt; see the notes after the results.", "values": {"r²SCAN_gap_without_the_coupling_eV": 0.85, "r²SCAN_gap_with_the_coupling_eV": 0.78, "valence_top_at": "near k = (0.5, 0, 0.5)", "conduction_bottom_at": "near k = (0.43, 0, 1)", "valence_spin_splitting_meV": 0, "valence_spin_splitting_coefficient_α_eV_Å": 0, "conduction_spin_splitting_meV": 0, "conduction_spin_splitting_coefficient_α_eV_Å": 0}, "structure": {"cell": {"a": 3.999, "b": 5.915, "c": 11.15}, "sites": [["Bi", "4i", 0, 0, 0.3053], ["Cu", "4g", 0, 0.2204, 0], ["O", "8l", 0, 0.2518, 0.162]], "relaxed_in": "r²SCAN", "starting_structure": "a calculated one from the Alexandria database"}, "ground_state": {"method": "r²SCAN", "program": "dft", "energy_above_hull_meV_per_atom": 95, "magnetic_order": "none"}, "notes_on_the_results": {"notes": ["Without the coupling, neither edge is a threefold level that lies clear of the other bands, so no split-off energy is given.", "The remaining notes are on the crystal's structure and ground state.", "Another structure of this formula, one from the Materials Project in space group P2_1/m, lies 46 meV per atom below the crystal."]}, "run_times": {"this_property": ["r²SCAN+SOC single point with band energies (8 atoms, 120 k-points, with a search for the band edges over many further k-points): 12 s on 16 vCPUs (AMD EPYC)."]}}